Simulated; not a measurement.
{"formula": "YGa", "space_group": "Cmcm", "property": "surface energy and work function", "of": {"face": "(1 1 0)", "termination": "Y, with Ga at 1.15 Å beneath it as cut"}, "method": {"name": "r²SCAN on a slab", "program": "dft", "known_error": "In our r²SCAN tests on four faces of Fe and Ni, work functions were 0.25 to 1.0 eV too low, and Fe's mean surface energy matched measurement; other magnets' are untested."}, "notes": ["The slab was started in the crystal's magnetic order, and no other was tried at the face.", "The surface stress is rough: in our test on one face of a metal, it went from 0.8 to 1.9 N/m with the mesh and the thickness.", "The cut breaks 25.2 Y–Ga (3.05 to 3.17 Å) and 16.8 Y–Y (3.65 to 3.82 Å) bonds per nm², for the two new faces together.", "The slab is bare and stoichiometric. A learned potential (PET-OMat) chose its cut and starting positions, from which r²SCAN relaxed it. A reconstruction may have been missed, and no other thickness was tried."], "caution": "The crystal's structure or ground state is in some doubt; see the notes after the results.", "values": {"surface_energy_J_per_m2": 1.57, "work_function_eV": 2.28, "tensile_surface_stress_averaged_over_directions_N_per_m": -0.1, "outer_atoms_move_out_from_slab_middle_A": {"Y": -0.34}}, "structure": {"cell": {"a": 4.32, "b": 10.872, "c": 4.07}, "sites": [["Y", "4c", 0, 0.1394, 0.25], ["Ga", "4c", 0, 0.4261, 0.25]], "relaxed_in": "r²SCAN", "starting_structure": "a measured one from the Crystallography Open Database", "slab": {"atoms": 12, "thickness_A": 12.0, "surface_cell": {"a": 4.07, "b": 5.85, "gamma": 90.0}}}, "ground_state": {"method": "r²SCAN", "program": "dft", "energy_above_hull_meV_per_atom": 0, "magnetic_order": "ferromagnetic"}, "notes_on_the_results": {"notes": ["The remaining notes are on the crystal's structure and ground state.", "DFT often gives a metal weak moments that the real one lacks, so this one's may not be real."]}, "run_times": {"this_property": ["The learned potential PET-OMat, first guess at the structure, which DFT may not use (4 atoms): 12 s on 4 vCPUs (AMD EPYC).", "The learned potential PET-OMat, screening and relaxations of candidate slabs, 3 runs (at most 96 atoms): from 23 s (1 face) to 80 s (12 faces) on 16 vCPUs (AMD EPYC), summing to 2.1 min.", "r²SCAN relaxation in a fixed cell, 3 runs (12 atoms, spin-polarised, cell with vacuum): from 26 s (63 k-points, 5 steps) to 45 s (81 k-points, 4 steps) on 16 vCPUs (AMD EPYC), summing to 1.7 min.", "r²SCAN single point, 6 runs (spin-polarised): from 24 s (4 atoms, 2,704 k-points) to 69 s (12 atoms, 169 k-points, cell with vacuum) on 16 vCPUs (AMD EPYC), summing to 3.8 min.", "Together these used 2.0 vCPU-hours.", "These runs were for 3 cuts of its faces together."]}}